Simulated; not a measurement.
{"step": "Rh(acac)(CO)2* → Rh(CH3C(O)CHC(CH2)O)(CO)2* + H*", "covered_by": "O*, 16 in the cell, or 10.2 a nm²", "abbreviations": {"acac": "acetylacetonate, C5H7O2"}, "face": "Rh(111)", "about": "Part of a network of reactions for the thermal atomic layer deposition of Rh on itself. The slab was cut from the crystal at rev-vdW-DF2's lattice (a = 3.811 Å), and is 6.6 Å thick, with its lowest 50% of atoms held. In rev-vdW-DF2's tests of this slab with Cl, CO and an adatom, a finer k-mesh than the energies' moved an energy of adsorption by up to 0.01 eV (0.6%), a wider cell (where the site was the same) by 0.04 eV (2.1%), and more held layers by 0.06 eV (3.0%), where the percentages are of those energies' mean size. The clean slab has no moment in rev-vdW-DF2, but r²SCAN+rVV10 has a magnetic state that is 3 meV an atom lower, which isn't used.", "method": "Plane-wave PAW DFT in our DFT code. rev-vdW-DF2 made the structures and vibrations, from starts that learned potentials proposed, and r²SCAN+rVV10, optB88-vdW and RPBE are single points on those structures. optB88-vdW is close kin to rev-vdW-DF2, so their agreement shows little. RPBE has no dispersion, so it binds large fragments too weakly, to the slab and to each other. A star marks what is adsorbed. Energies are electronic, with no zero-point energy unless they say so. PET-MAD ran with D3 dispersion. The slab is Rh100, with its lowest 50 atoms held, in a cell of 1.57 nm² by 25 Å, with a dipole correction. Its k-mesh is 2×2 shifted for structures and 3×3 for energies, which are extrapolated from a Gaussian smearing of 0.2 eV. Each energy had a search for lower electronic states. rev-vdW-DF2's also tested for a magnet, and the other methods have spin only where it found one. In a bond or a structure the slab's atoms are marked (s) and the layer's (l), and z is from the slab's highest atom under the layer alone. Atoms count as bonded within 1.22 times the sum of their covalent radii plus 0.1 Å, and hollows of different stacking aren't told apart. Wavenumbers are with the slab held still, so by the reduced mass the stretch of a bond to one of its atoms is too low, by up to about half where that atom is much the lighter. The layer is held still too, so the stretch of a heavy atom's bond to one of its light atoms can be several times too low. The layer's copies are spectators, and whatever the equation names is added to them. Every structure has that same count, which stay whole on the slab but are arranged anew, and its energy is taken against the layer alone, as its own search arranged it, which needn't be the lowest way. What is added can squeeze the spectators into the rest of a small cell, which can cost more than on a wide face at this coverage. Only a metal atom that is added, bare or in a complex, may bond to spectators, and not if one of its ligands is their like. Any other bond to one counts as another species, and so as another step. Whether such a layer would form, or last at a process's temperature, isn't tested here. Each reactant and product is at its lowest found, in a cell of its own with the whole layer. But Rh(acac)(CO)2* was sought by landing the free molecule, so a lower form may lie behind a barrier. A path may pass through such a form, and the values still count from the given one.", "the_layer_alone_in_rev-vdW-DF2": {"copies_by_their_bonds": {"O to 3 Rh": 16}}, "search": "The learned potential PET-MAD began 18 scans and 40 guesses with the bonds half made, tried tops in 112 further arrangements of the spectators, and refined the lowest. DFT tried 2 of its lowest paths, and a lower one may exist. Moves between sites, of the spectators too, are taken to be faster than the step.", "known_errors": ["Against 15 barriers of small molecules on Ru, Rh, Ir and NiAl, derived from measurements (three are those of functionals that match molecular beams, one of them RPBE), the mean absolute error was 0.41 eV (46% of the mean size) in rev-vdW-DF2, 0.50 (55%) in r²SCAN+rVV10, 0.35 (39%) in optB88-vdW and 0.16 (18%) in RPBE. On average rev-vdW-DF2 put the 7 from the gas 0.56 eV (77%) too low, the 5 splittings on the surface 0.29 eV (31%) too low and the 3 recombinations 0.28 eV (22%) too high. In rev-vdW-DF2, 29 differences between them of over 0.2 eV (0.87 on average) were 58% off, and 86% had the right sign. So rev-vdW-DF2 missed our pass mark (0.2 eV and 25%, with differences under 50% off and 85% right in sign). RPBE met it. Trends between faces are barely tested. No measured case had a halogen, a precursor or a large ligand, or was on Mo or a silicide.", "In all 26 whole reactions that were checked against tabulated enthalpies (of metal halides, carbonyls and RuO₄), all four methods put the way from the gaseous precursor to the film too far uphill, by a mean 1.6 to 1.9 eV a molecule (47% to 57% of the mean size). Their spread doesn't show this error, and how it's shared among the steps is unknown.", "That check is of clean faces. Among spectators only two values were checked, water's binding among O on Ru and CO's barrier to burning among O on Rh (with 0.44 of a layer, against the measured 0.5), and the mean absolute error was 0.18 eV (20% of the mean size) in rev-vdW-DF2, 0.33 (37%) in r²SCAN+rVV10, 0.18 (21%) in optB88-vdW and 0.27 (30%) in RPBE. These are too few for a pass.", "A lower arrangement may exist. A fragment that is no step's reactant has seldom had such a start.", "Of 161 random states and tops on covered faces, a search twice as long from another seed found one lower by over 0.1 eV for 29 (18%), by 1.12 eV at most, and only a higher one for 25. It found one for 1 of the 2 that had none.", "In 14 random cases with no spin in the narrower cells, VASP's r²SCAN+rVV10 gave the saddles' heights over their two ends within 0.008 eV of this program's on average (1.0% of their mean size), and 0.04 eV at worst."], "outcome": "The top is a saddle that was converged on DFT's forces, with a negative curvature along its mode. DFT relaxations from its two sides gave the structures before and after it. Those could stop at 0.05 eV/Å, so either may be a shelf and no true minimum.", "top_above_the_reactants_eV": {"covered": {"rev-vdW-DF2": 1.53, "r²SCAN+rVV10": 1.55, "optB88-vdW": 1.61, "RPBE": 1.68, "range": "0.15 eV, 9% of their mean size (0.08 eV without RPBE)"}, "clean": {"rev-vdW-DF2": 0.35, "r²SCAN+rVV10": 0.33, "optB88-vdW": 0.43, "RPBE": 0.42}}, "top_above_the_free_molecule_eV": {"covered": {"rev-vdW-DF2": 0.44, "r²SCAN+rVV10": 0.15, "optB88-vdW": 0.21, "RPBE": 2.25, "range": "2.10 eV, 275% of their mean size (0.29 eV without RPBE)", "signs": "agree"}, "clean": {"rev-vdW-DF2": -2.92, "r²SCAN+rVV10": -3.62, "optB88-vdW": -2.84, "RPBE": -0.25}}, "rise_of_the_top_from_the_clean_face_eV": {"rev-vdW-DF2": 3.36, "r²SCAN+rVV10": 3.78, "optB88-vdW": 3.05, "RPBE": 2.51, "range": "1.27 eV, 40% of their mean size (0.73 eV without RPBE)", "signs": "agree"}, "rates": {"about": "By transition-state theory, at kT/h over the highest in free energy of the top and the two sides, with no tunnelling, diffusion or count of equivalent paths. Where two fragments meet, a constant is per site, and is to be multiplied by both coverages. The adsorbate's atoms vibrate harmonically on a rigid slab, with imaginary modes and those under 50 cm⁻¹ raised to that, which understates the entropy of what is loosely bound. They leave out the layer's own vibrations and the entropy of its arrangements. The products apart have no energy here, so no rise to them is counted.", "°C": [200, 300, 400], "forward": {"rev-vdW-DF2_zero_point_change_to_the_top_eV": -0.16, "rev-vdW-DF2_prefactor_over_the_top_at_300_°C_per_s": "2.7e+12", "log10_rate_constant_per_s": {"rev-vdW-DF2": [-2.2, 0.4, 2.2], "r²SCAN+rVV10": [-2.4, 0.2, 2.1], "optB88-vdW": [-3.1, -0.3, 1.6], "RPBE": [-3.8, -1.0, 1.1], "range": [1.6, 1.4, 1.1], "range_without_RPBE": [0.9, 0.7, 0.6]}}, "from_the_gas": {"about": "Of an ideal gas that is trapped at every collision, and then either leaves or takes this step, on 15 sites a nm². It assumes a free way to where the path begins, which may be a ready hole in the layer, so the real chance may be orders of magnitude lower.", "collisions_per_site_and_s_at_10_Pa": [5000.0, 4600.0, 4200.0], "log10_chance_per_collision_if_the_way_in_is_free": {"rev-vdW-DF2": [-9.6, -8.9, -8.3], "r²SCAN+rVV10": [-6.6, -6.4, -6.2], "optB88-vdW": [-7.2, -6.9, -6.6], "RPBE": [-29.0, -24.9, -22.0], "range": [22.4, 18.5, 15.8], "range_without_RPBE": [3.0, 2.5, 2.1]}}}, "in_rev-vdW-DF2": {"apart": {"Rh(acac)(CO)2*": "it lies clear of the slab"}, "along_the_path": {"before": {"eV_against_the_top_on_the_structures_mesh": -1.53, "parting_C11–H14_Å": 1.1, "bonded": "it lies clear of the slab"}, "top": {"eV_against_the_top_on_the_structures_mesh": 0.0, "parting_C11–H14_Å": 1.6, "bonded": "C to 1 Rh; H to 2 Rh"}, "after": {"eV_against_the_top_on_the_structures_mesh": -0.3, "parting_C11–H14_Å": 2.32, "bonded": "C to 1 Rh; H to 3 Rh"}}, "at_the_top": {"bonds_to_the_slab_Å": {"C11–Rh(s)": [2.31], "H14–Rh(s)": [1.67, 1.98]}, "own_bonds_Å": {"C2–C6": 1.5, "Rh1–O7": 2.04, "C6–O7": 1.28, "C6–C8": 1.41, "C8–C10": 1.4, "C10–C11": 1.49, "Rh1–O15": 2.02, "C10–O15": 1.29, "Rh1–C16": 1.85, "C16–O17": 1.15, "Rh1–C18": 1.85, "C18–O19": 1.15}, "bader_charge_e": 0.3, "bader_charges_e": {"Rh1": 0.78, "C2": 0.01, "C6": 0.78, "O7": -1.08, "C8": -0.02, "C10": 0.75, "C11": -0.11, "O15": -1.07, "C16": 1.02, "O17": -1.09, "C18": 1.03, "O19": -1.09}, "work_function_eV": {"the_layer_alone": 6.56, "with_it": 5.84}, "wavenumbers_cm-1": "859i 42i 15 33 38 56 71 73 87 94 101 175 191 210 239 260 295 334 387 441 449 465 469 480 493 505 581 606 616 682 708 792 806 929 941 997 1008 1045 1103 1175 1241 1342 1380 1395 1417 1423 1478 1517 1614 2012 2055 2946 2978 3000 3063 3072 3111", "to_the_nearest_spectators_Å": ["O15–O(l) 2.52", "H4–O(l) 2.58", "H14–O(l) 2.70"], "structure_Å": "Rh1 0.00 0.00 3.73; C2 4.33 0.13 4.09; H3 4.83 -0.42 4.90; H4 4.94 0.00 3.18; H5 4.26 1.19 4.34; C6 2.95 -0.43 3.85; O7 1.98 0.40 3.94; C8 2.82 -1.79 3.49; H9 3.74 -2.36 3.36; C10 1.61 -2.43 3.18; C11 1.62 -3.75 2.51; H12 0.69 -4.32 2.62; H13 2.49 -4.37 2.79; H14 2.45 -3.92 1.15; O15 0.44 -1.95 3.43; C16 -0.42 1.80 3.89; O17 -0.70 2.91 3.97; C18 -1.81 -0.41 3.70; O19 -2.92 -0.71 3.76; Rh(s) 1.15 -3.31 0.29; Rh(s) 3.81 -3.38 -0.18; O(l) -0.42 -2.35 1.09; O(l) 6.53 -0.25 1.17; O(l) 5.14 -4.19 1.06"}}, "notes": ["Rh(acac)(CO)2* is bound differently on the clean face (Rh to 3 Rh; C to 1 Rh (×4); O to 1 Rh), so the two faces' values are of unlike states.", "The two faces' tops are bound in unlike ways, so their difference includes a change of path.", "In RPBE the reactant lies above the free molecule at this structure, so barriers and rates from that state mean little there."], "run_times": ["a search for a fragment's layers with the learned potential PET-MAD (133 atoms): 1,316 s on 16 vCPUs (AMD EPYC).", "anneals by molecular dynamics, and relaxations with a learned potential, and not DFT (116 atoms): 147 s on one shared H100.", "relaxations with a learned potential, and not DFT (116 atoms): 1 s on one shared H100.", "rev-vdW-DF2 relaxation of a slab in our DFT code, 4 runs (116 atoms): 80 to 96 s each on 16 vCPUs (AMD EPYC).", "rev-vdW-DF2 single point on a slab in our DFT code, with a search for lower electronic states, 4 runs (116 to 135 atoms): 46 to 1,413 s each on 16 vCPUs (AMD EPYC).", "a search for a fragment's poses with the learned potential PET-MAD (119 atoms): 940 s on 16 vCPUs (AMD EPYC).", "a search for a step's saddles with the learned potential PET-MAD, 2 runs (119 to 135 atoms): 1,053 to 2,180 s each on 16 vCPUs (AMD EPYC).", "a search for a fragment's poses among spectators with the learned potential PET-MAD (135 atoms): 719 s on 16 vCPUs (AMD EPYC).", "rev-vdW-DF2 search for a saddle and its ends in our DFT code, with the learned potential PET-MAD choosing the steps (135 atoms): 2,081 s on 16 vCPUs (AMD EPYC).", "r²SCAN+rVV10 single point on a slab in our DFT code, with a search for lower electronic states, 2 runs (116 to 135 atoms): 272 to 685 s each on 16 vCPUs (AMD EPYC).", "optB88-vdW single point on a slab in our DFT code, with a search for lower electronic states, 2 runs (116 to 135 atoms): 91 to 166 s each on 16 vCPUs (AMD EPYC).", "RPBE single point on a slab in our DFT code, with a search for lower electronic states, 2 runs (116 to 135 atoms): 90 to 134 s each on 16 vCPUs (AMD EPYC, Intel Xeon).", "rev-vdW-DF2 force constants of an adsorbate by finite differences in our DFT code, 4 runs (135 atoms): 1,133 to 1,419 s each on 16 vCPUs (AMD EPYC)."]}